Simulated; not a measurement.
{"material": "amorphous Si₀.₆Ca₀.₄O₁.₆ on GaP", "family": "amorphous insulators on silicon, germanium and other cubic channels", "design": {"channel": "GaP", "host": "Si", "guest": "Ca", "share": 0.4, "nitrogen": 0}, "what": "band alignment of amorphous Si₀.₆Ca₀.₄O₁.₆ and GaP(001), as the mean of 10 stacks", "method": "A stack is periodic, with two abrupt interfaces on GaP(001), and has no native oxide, interlayer, hydrogen or fixed charge. Both of the channel's faces end in Ga. The insulator has just enough extra anions to take the electrons of the faces' cut bonds. The insulator was melted and quenched between the faces by the learned potential PET-MAD, with every mass set to 25 u, under restraints that keep the channel whole, its back bonds free of anions, the anions apart and the film unpolarised. Then r²SCAN relaxed it for up to about eight steps at one k-point, with the channel's inner planes held, and lined up the two sides by the potentials at their atoms. The insulator's edges are medians over 6 cells of the glass alone, which PET-MAD quenched and r²SCAN relaxed. They are from PBE0 with 1/ε∞ of exact exchange, in one snapshot of PET-MAD's zero-point and 300 K vibrations. The channel's edges are HSE06's at r²SCAN's lattice, with the valence edge raised as spin–orbit coupling raises r²SCAN's. The code is our DFT code, but for the channel's lattice and spin–orbit shift and the glass's ε∞, which are VASP's. The optical permittivity is from r²SCAN in VASP.", "check_against_measurements": {"summary": "This method failed its check, against internal photoemission from one group on 12 channels and photoemission from seven groups on silicon. Between channels, a change in the insulator's conduction edge over the channel's valence edge was 0.68 eV off (root mean square), where 0.5 was allowed and predicting no change gives 0.70. A change of insulator was 0.69 eV off for electrons, against 0.64, and 0.87 for holes, against 0.92. Without silica, both were about twice as far off as predicting no change. Against internal photoemission, the conduction edges of insulators other than silica lay 0.5 eV too low on silicon, on average, and 0.5 eV too high on germanium. Barriers for holes were 0.7 eV too high on average, and Al₂O₃'s and HfO₂'s on silicon 0.9 to 2.3 eV too high. Nine of the alloy channels weren't compared, SiGe among them. The channel's gap, which the barrier for electrons subtracts, is unchecked, as are the density, the permittivity and the bonds.", "properties": {}}, "caveats": ["The potential feels no long-range field, and it sets where the ions near the interface end up, and so the interface's dipole. Melting eight pairs again in r²SCAN moved their mean barriers by up to 0.7 eV, and the standard errors leave that out.", "A stack has a gap if r²SCAN gives it over 0.3 eV at its one k-point. The others are averaged in, and the mean is unsound if they are the majority.", "By our own rule, a cell is partly crystallised if its cations' strongest Bragg peak is over half a perfect crystal's. Glassy ones have 0.15 to 0.4 of it, and some lie between.", "The hybrid's gaps of these glasses can miss those of real films by about 2 eV either way. Silica's is 9.9 eV against a measured 8.9 (Afanas'ev and Stesmans, 2000)."], "percent_of_stacks_with_a_gap": 100.0, "channel_gap_ev": 2.237, "values": {"electron_barrier_ev": 2.4, "hole_barrier_ev": 3.248, "insulator_gap_ev": 7.885, "density_g_cm3": 2.568, "optical_permittivity": 2.46}, "standard_errors_of_sampling": {"electron_barrier_ev": 0.185, "hole_barrier_ev": 0.193, "insulator_gap_ev": 0.069, "density_g_cm3": 0.016, "optical_permittivity": 0.011}, "standard_deviation_between_stacks_ev": 0.569, "with_the_glass_edges_from": {"r2scan": {"electron_barrier_ev": 1.404, "hole_barrier_ev": 1.161}, "hse06": {"electron_barrier_ev": 1.676, "hole_barrier_ev": 1.962}, "dielectric_dependent_pbe0_at_rest": {"electron_barrier_ev": 2.51, "hole_barrier_ev": 3.418}}, "partly_crystallised_but_counted_with_the_rest": {"stacks": "0 of 10", "cells_of_the_glass": "0 of 6"}, "definitions": "The barrier for holes is the channel's valence edge less the insulator's, and that for electrons is the insulator's conduction edge less the channel's. By our own rule, the glass's valence edge passes over one filled level for every 20 anions, which in oxides usually puts it 0.2 to 0.7 eV under the highest, and with nitrogen can put it further. Its conduction edge passes over up to as many empty levels that are spread over fewer than ten atoms.", "run_times": ["r²SCAN and HSE06 on the channel's crystal in our DFT code (8 atoms): 15 s on 16 vCPUs (AMD EPYC).", "melt, quench and vibrations of the glass with PET-MAD, 6 runs (117 atoms): 1,856 to 2,880 s each on 4 vCPUs (AMD EPYC).", "r²SCAN relaxation of the glass in our DFT code, 6 runs (117 atoms): 149 to 402 s each on 16 vCPUs (AMD EPYC).", "levels of the glass in our DFT code, once with HSE06 and twice with dielectric-dependent PBE0, 6 runs (117 atoms): 276 to 575 s each on 16 vCPUs (AMD EPYC).", "melt and quench of the insulator on the channel with PET-MAD, 10 runs (230 atoms): 533 to 1,181 s each on 16 vCPUs (AMD EPYC, Intel Xeon).", "r²SCAN relaxation of the stack in our DFT code, 10 runs (230 atoms): 179 to 466 s each on 16 vCPUs (Intel Xeon)."]}